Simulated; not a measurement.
{"formula": "ScCoRh2C", "space_group": "P4/mmm", "property": "band gap", "method": {"name": "HSE06, without phonons or spin–orbit coupling", "program": "dft", "known_error": "In our tests HSE06 closed several narrow gaps, of up to 0.3 eV, and an optical one of 0.75 eV. A zero can also be false where the real crystal has a lower symmetry."}, "notes": ["The remaining notes are on the crystal's structure and ground state.", "r²SCAN puts the magnetic metals Cr, Fe and Co too low in energy beside many of their compounds, so one that has been made can seem unstable, most of all where that element is among its competing phases.", "r²SCAN can give a metal moments that are too large, or that the real one lacks, and can choose the wrong order."], "values": {"band_gap_eV": 0.0}, "structure": {"cell": {"a": 4.089, "c": 3.787}, "sites": [["Sc", "1a", 0, 0, 0], ["Co", "1c", 0.5, 0.5, 0], ["Rh", "2e", 0, 0.5, 0.5], ["C", "1d", 0.5, 0.5, 0.5]], "relaxed_in": "r²SCAN", "starting_structure": "a calculated one from the Alexandria database"}, "ground_state": {"method": "r²SCAN", "program": "dft", "energy_above_hull_meV_per_atom": 122, "band_gap_eV": 0.0, "magnetic_order": "antiferromagnetic"}, "notes_on_the_results": {"notes": ["The valence and conduction bands overlap, by at least 0.57 eV."]}, "run_times": {"this_property": ["HSE06 single point with band energies (10 atoms, 5×5×5 k-mesh, bands at 8 k-points, spin-polarised): 1.7 min on 16 vCPUs (Intel Xeon).", "HSE06 single point (10 atoms, 5×5×5 k-mesh, spin-polarised): 46 s on 16 vCPUs (Intel Xeon).", "Together these used 39 vCPU-minutes."]}}